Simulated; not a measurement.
{"material": "amorphous Si₆₉P₂₁Sr₁₀ oxide", "family": "silicate glasses and oxynitrides", "design": {"base": "Si", "second": "P", "second_percent": 21, "third": "Sr", "third_percent": 10, "fourth": null, "fourth_percent": 0, "nitrogen": 0}, "nominal_atomic_percent": {"O": 66.72, "P": 6.99, "Si": 22.96, "Sr": 3.33}, "method": "One cell of this glass, which learned potentials quenched from the melt and DFT then relaxed. One cell's values scatter about the glass's. Springs kept the hot anions from pairing. So fast a quench leaves more disorder than a real glass has, and the composition may really crystallise or unmix. VASP then calculated the cells in r²SCAN+rVV10 at one k-point, without spin. A cell counts as relaxed if no force is over 0.15 eV/Å. A learned potential proposes how the ions follow a strain or a field, and directions in which it slides are pinned. That can leave one cell's modulus a fifth too high. The moduli are Voigt's averages, an upper bound. Neighbours are counted within 1.32 times the cation's usual distance to its three nearest anions, and their means are over the cations. The mean bond length averages each kind of bond's median. The formation energy is from the elements' crystals and molecules, whose runs had their own cutoff and k-meshes, with no correction. The electrons' responses are plain r²SCAN's. The spectrum is of independent electrons on a finer mesh, with the empty bands raised by HSE06's shift. Tauc's line is fitted where α is 30,000 to 200,000 per cm, and no gap is given where it ends well below the cells' lowest transitions. The index is at 633 nm, from ε∞ in a finite field, with that spectrum's dispersion.", "check_against_measurements": {"summary": "Against measurements on dense films and bulk glasses of oxides and oxynitrides, this method's mean error, and its root-mean-square error in a change, were: density 1% low and 5% (45 cases); Young's modulus 18% low and 21% (29 cases); index 1% high and 3% (34 cases); dielectric constant κ 3% low and 37% (76 cases); Tauc gap 13% low and 23% (31 cases, and 1 with no value). Over amorphous materials of all sorts, they were 1% high and 2% for 50 bond lengths, and 1% high and 13% for 53 coordination numbers. No formation energy or thermal conductivity was compared.", "properties": {"density": {"bar": "met", "least_change_taken_as_resolved": "12%"}, "Young's modulus": {"bar": "missed, with an error in a change of 21% (23% among films), against a bar of 11% and 64% for predicting no change", "least_change_taken_as_resolved": "26%"}, "refractive index": {"bar": "missed, with an error in a change of 4.1% among films, against a bar of 3.5% and 19% for predicting no change", "least_change_taken_as_resolved": "7%"}, "dielectric constant κ": {"bar": "missed, with an error in a change of 37% (45% among films), against a bar of 15% and 90% for predicting no change", "least_change_taken_as_resolved": "45%"}, "Tauc gap": {"bar": "missed, with an error in a change of 23%, against a bar of 9% and 39% for predicting no change", "least_change_taken_as_resolved": "26%"}, "mean bond length": {"bar": "missed, with an error in a change of 2.7% among films, against a bar of 2% and 22% for predicting no change", "least_change_taken_as_resolved": "4%"}, "mean coordination number": {"bar": "missed, with an error in a change of 13% (15% among films), against a bar of 10% and 69% for predicting no change", "least_change_taken_as_resolved": "17%"}}}, "atoms_in_the_cell": {"O": 65, "P": 6, "Si": 23, "Sr": 4}, "density_g_per_cm3": 2.666, "youngs_modulus_gpa": 63.775, "mean_coordination": 4.273, "mean_bond_length_angstrom": 1.788, "formation_energy_ev_per_atom": -2.894, "static_dielectric_constant": 5.251, "refractive_index": 1.526, "tauc_gap_ev": 7.096, "bulk_modulus_gpa": 35.329, "shear_modulus_gpa": 26.592, "electronic_dielectric_constant": 2.3, "hse06_gap_between_levels_at_gamma_ev": 5.364, "failures": [], "structure_from_the_learned_potential": {"cubic_cell_side_angstrom": 11.114, "positions_angstrom": {"O": [[7.138, 8.755, 7.438], [1.464, 3.176, 10.296], [8.712, 0.629, 0.657], [5.52, 0.246, 3.103], [6.259, 10.799, 0.645], [8.879, 8.729, 2.897], [9.549, 6.413, 2.248], [1.939, 7.671, 1.272], [2.015, 5.489, 11.042], [1.227, 1.505, 4.251], [9.199, 2.596, 10.351], [4.163, 6.829, 0.092], [6.521, 6.626, 9.901], [6.659, 2.343, 0.686], [7.114, 0.739, 9.673], [7.95, 1.95, 3.529], [10.204, 0.332, 3.36], [4.671, 5.051, 9.133], [3.508, 10.415, 4.451], [4.206, 10.888, 9.537], [0.088, 7.758, 3.555], [4.288, 8.116, 7.837], [9.123, 7.935, 5.865], [3.433, 1.727, 3.179], [2.431, 3.667, 4.551], [7.202, 6.797, 3.291], [8.224, 4.566, 3.938], [4.664, 1.42, 5.367], [0.927, 10.083, 4.771], [8.824, 10.607, 6.363], [0.505, 7.792, 10.112], [6.294, 1.291, 7.286], [10.793, 6.049, 5.907], [10.26, 2.955, 2.938], [2.906, 1.019, 0.353], [11.086, 0.687, 7.189], [3.138, 5.718, 2.44], [6.649, 3.267, 8.907], [9.682, 1.859, 5.396], [0.011, 5.179, 9.546], [10.58, 8.495, 1.211], [7.752, 4.797, 1.384], [6.196, 8.933, 2.383], [10.321, 0.293, 9.844], [1.924, 7.192, 7.944], [4.675, 3.368, 7.202], [3.885, 9.982, 1.526], [4.163, 2.418, 9.643], [11.032, 4.371, 0.79], [10.388, 7.542, 7.92], [2.411, 10.966, 6.763], [2.586, 8.416, 5.894], [1.548, 10.891, 2.351], [1.617, 2.985, 2.234], [5.419, 4.607, 0.395], [0.896, 9.602, 8.266], [7.157, 9.114, 4.823], [8.624, 5.917, 7.319], [3.618, 6.245, 6.31], [1.928, 0.969, 9.0], [1.581, 9.889, 0.061], [6.016, 3.592, 2.882], [6.565, 3.247, 5.461], [10.948, 1.634, 0.796], [8.742, 1.806, 7.778]], "P": [[9.757, 6.742, 6.708], [2.19, 2.568, 3.61], [3.181, 7.474, 7.052], [0.905, 4.506, 10.547], [9.857, 1.299, 10.806], [10.136, 7.859, 2.556]], "Si": [[5.53, 2.33, 6.317], [0.101, 2.997, 1.619], [4.954, 3.492, 8.804], [7.197, 0.92, 0.177], [6.417, 3.796, 1.32], [9.545, 1.765, 3.797], [4.292, 0.644, 4.049], [7.183, 3.308, 3.983], [2.366, 9.989, 5.518], [8.058, 9.167, 6.225], [7.295, 1.794, 8.465], [9.583, 0.905, 6.714], [0.901, 8.475, 0.375], [0.665, 8.057, 8.552], [3.309, 1.023, 9.861], [7.336, 8.415, 3.39], [2.51, 10.759, 1.055], [1.248, 0.034, 7.921], [5.419, 10.262, 1.914], [0.662, 0.069, 3.632], [5.237, 5.867, 10.474], [8.189, 5.636, 2.726], [2.869, 6.346, 1.038]], "Sr": [[5.816, 9.334, 9.398], [6.156, 6.433, 7.289], [8.804, 4.937, 9.768], [1.816, 6.045, 4.427]]}}, "structure_relaxed_by_dft": {"cubic_cell_side_angstrom": 11.144, "positions_angstrom": {"O": [[7.143, 8.787, 7.437], [1.449, 3.209, 10.31], [8.743, 0.661, 0.658], [5.539, 0.243, 3.121], [6.281, 10.854, 0.656], [8.919, 8.737, 2.886], [9.579, 6.419, 2.272], [1.957, 7.692, 1.268], [2.006, 5.509, 11.073], [1.239, 1.499, 4.253], [9.255, 2.608, 10.374], [4.163, 6.823, 0.099], [6.529, 6.627, 9.922], [6.692, 2.366, 0.679], [7.139, 0.753, 9.703], [7.975, 1.935, 3.523], [10.24, 0.318, 3.367], [4.673, 5.057, 9.16], [3.517, 10.445, 4.469], [4.207, 10.93, 9.574], [0.096, 7.779, 3.553], [4.292, 8.131, 7.888], [9.149, 7.972, 5.889], [3.444, 1.725, 3.188], [2.435, 3.664, 4.55], [7.237, 6.82, 3.315], [8.246, 4.559, 3.945], [4.665, 1.424, 5.383], [0.935, 10.109, 4.791], [8.847, 10.642, 6.382], [0.529, 7.824, 10.128], [6.292, 1.284, 7.312], [10.8, 6.078, 5.916], [10.287, 2.936, 2.937], [2.909, 1.023, 0.357], [11.105, 0.695, 7.22], [3.117, 5.717, 2.455], [6.653, 3.268, 8.93], [9.703, 1.854, 5.403], [11.124, 5.213, 9.62], [10.614, 8.475, 1.203], [7.763, 4.816, 1.4], [6.235, 8.968, 2.376], [10.338, 0.289, 9.882], [1.929, 7.227, 7.955], [4.695, 3.377, 7.214], [3.906, 10.021, 1.528], [4.158, 2.43, 9.661], [11.082, 4.376, 0.816], [10.426, 7.575, 7.927], [2.408, 11.023, 6.78], [2.618, 8.465, 5.941], [1.56, 10.911, 2.36], [1.621, 2.96, 2.244], [5.435, 4.61, 0.39], [0.899, 9.638, 8.276], [7.204, 9.161, 4.814], [8.644, 5.97, 7.349], [3.636, 6.284, 6.339], [1.921, 0.975, 9.035], [1.584, 9.915, 0.07], [6.031, 3.584, 2.89], [6.599, 3.214, 5.468], [10.99, 1.632, 0.783], [8.749, 1.808, 7.791]], "P": [[9.779, 6.78, 6.726], [2.201, 2.562, 3.618], [3.194, 7.506, 7.083], [0.892, 4.532, 10.595], [9.89, 1.306, 10.836], [10.172, 7.863, 2.559]], "Si": [[5.543, 2.328, 6.329], [0.11, 2.989, 1.625], [4.955, 3.499, 8.819], [7.221, 0.937, 0.179], [6.431, 3.81, 1.329], [9.57, 1.749, 3.802], [4.306, 0.643, 4.062], [7.206, 3.294, 3.985], [2.375, 10.028, 5.541], [8.078, 9.205, 6.232], [7.303, 1.796, 8.48], [9.605, 0.91, 6.73], [0.912, 8.491, 0.374], [0.669, 8.091, 8.565], [3.305, 1.037, 9.893], [7.372, 8.443, 3.387], [2.521, 10.785, 1.058], [1.245, 0.046, 7.943], [5.443, 10.298, 1.921], [0.671, 0.059, 3.642], [5.241, 5.872, 10.502], [8.214, 5.648, 2.746], [2.869, 6.35, 1.05]], "Sr": [[5.829, 9.389, 9.4], [6.174, 6.473, 7.328], [8.811, 4.94, 9.755], [1.817, 6.042, 4.467]]}}, "run_times": ["melt and quench on the learned potential PET-MAD-S 1.6 (with VASP's single points, to correct its pressure), 6 runs (98 to 103 atoms): 5,105 to 10,872 s each on 4 vCPUs (AMD EPYC).", "r²SCAN+rVV10 relaxation in VASP, 6 runs (98 to 103 atoms): 300 to 1,585 s each on 16 vCPUs (AMD EPYC).", "r²SCAN response to a field in VASP, 4 runs (98 to 103 atoms): 832 to 1,984 s each on 16 vCPUs (AMD EPYC, Intel Xeon).", "r²SCAN+rVV10 force constants in VASP, 4 runs (98 to 103 atoms): 530 to 1,052 s each on 16 vCPUs (AMD EPYC, Intel Xeon).", "r²SCAN+rVV10 elastic constants in VASP, 6 runs (98 to 103 atoms): 644 to 1,401 s each on 16 vCPUs (AMD EPYC, Intel Xeon).", "HSE06 levels in VASP, 4 runs (98 to 103 atoms): 142 to 163 s each on 16 vCPUs (AMD EPYC, Intel Xeon).", "r²SCAN optical spectrum in VASP, 4 runs (98 to 103 atoms): 358 to 668 s each on 16 vCPUs (AMD EPYC, Intel Xeon).", "r²SCAN response to a field in VASP (again, by damped steps, as the Born charges had missed their sum rule) (103 atoms): 1,813 s on 16 vCPUs (AMD EPYC)."]}